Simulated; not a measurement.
{"reaction": "SiMe3(nPr) → SiMe3 + nPr", "what": "Loss of nPr from trimethyl(propyl)silane as a radical, in the gas", "ligands": {"Me": "methyl", "nPr": "propyl"}, "about": "Each species is calculated as one uncharged molecule in vacuum, in its lowest form found, whatever its form in a real solid, liquid or vapour. Molecules are chosen to fill series, and some have never been made.", "series": ["Loss of nPr from MMe3(nPr) as a radical, in the gas", "Loss of X from SiMe3X as a radical, in the gas", "Loss of nPr from Si(nPr)Z3 as a radical, in the gas"], "method": {"program": "The DFT code, in Gaussian basis sets, with all electrons and scalar relativity (X2C).", "structures": "Shapes, conformers and spins were searched with the learned potential OrbMol-v2. The lowest few of each spin were then relaxed in PBE0-D3(BJ), which also gave the harmonic vibrations. That used x2c-TZVPPall on C and H, and the energies' basis on other atoms.", "energies": "Single points on those structures, each with a search for lower electronic states, in x2c-TZVPPall (quadruple zeta from K on) with added diffuse functions, and with no counterpoise correction. Open shells are unrestricted, and so is a singlet where that lowers it. Each species has the spin that is lowest in ωB97M-V, which is the main method. ωB97M(2) is a double hybrid.", "CCSD(T)": "On restricted Hartree–Fock orbitals, in x2c-TZVPPall, plus MP2's change on going to x2c-QZVPPall with added diffuse functions. Hf to Hg instead have cc-pwCVTZ-PP and cc-pwCVQZ-PP, with core potentials. The valence is correlated, with any shells just under it, and the rest is frozen. It isn't extrapolated to a complete basis.", "thermal_terms": "An ideal gas at 1 bar, of rigid rotors with PBE0-D3(BJ)'s unscaled harmonic vibrations. The entropy of modes under about 100 cm⁻¹ is damped by Grimme's formula. Only one conformer counts, so entropies and free energies of floppy molecules are rough. All the methods share these terms, and the spin–orbit shift.", "charges_and_bond_orders": "Intrinsic charges and spin populations come from the DFT code's own form of intrinsic atomic orbitals, and bond orders are Wiberg–Mayer indices in similar orbitals.", "spin_orbit_coupling": "Only degenerate radicals' first-order lowering is counted, from their PBE0 orbitals, or for a free atom from the DFT code's built-in PBE atom."}, "check_against_measurements": "On 36 measured main-group bond enthalpies (nearly all to H, halogens or alkyls, and none of them to Ga or In), ωB97M-V is off by a mean of 10 kJ/mol (3.1%), and passes the marks that were set beforehand. Its changes between like molecules are 18% off, and 40 of the 40 clear ones have the right sign. The other methods' mean errors are PBE0-D3(BJ) 4.7% on 39, r²SCAN-D4 5.4% on 39, ωB97M(2) 3.3%, CCSD(T) 3.3% on 38. Cases that the two ωB97M functionals were probably fitted to don't count for those.", "check_of_the_search": "Of 139 random reactions that were searched again, with 2.5 times the effort and other random starts, 0 of 263 species and 2 of 32 saddles came out over 4 kJ/mol lower. The largest fall in a barrier was 41 kJ/mol (13%). The reaction enthalpies moved by a mean of 0.1 kJ/mol (0.04%). That leaves out 1 whose repeat hadn't ended.", "products_less_reactants": {"enthalpy_at_298_K_kJ_per_mol": {"ωB97M-V": 378.8, "PBE0-D3(BJ)": 353.6, "r²SCAN-D4": 337.2, "ωB97M(2)": 378.1, "CCSD(T)": 371.3}, "agreement": "The 5 values agree on its sign. They span 42 kJ/mol, or 11% of ωB97M-V's.", "its_parts_kJ_per_mol": {"ωB97M-V electronic energy": 393.3, "spin–orbit shift": 0.0, "PBE0-D3(BJ) zero-point energy": -17.9, "heating to 298 K": 3.4}, "PBE0-D3(BJ)_entropy_at_298_K_J_per_mol_K": 191, "ωB97M-V_Gibbs_energy_at_1_bar_kJ_per_mol": {"298 K": 322, "500 K": 282, "700 K": 242}, "D3(BJ)_dispersion's_part_of_PBE0's_value_kJ_per_mol": 13.3}, "the_broken_bond_in_PBE0-D3(BJ)": {"ligand": "nPr", "distances_Å": {"Si–C": 1.882}, "bond_order": 0.87, "relaxed_force_constant_N_per_m": 276, "ligand's_intrinsic_charge_e": -0.29, "ligand's_Bader_charge_e": -0.71, "electronic_energy_to_part_the_unrelaxed_fragments_kJ_per_mol": 406, "their_relaxation_afterwards_kJ_per_mol": {"the rest": -1, "the ligand": -38}}, "ceilings_on_the_rate": {"method": "A rough ceiling, as no path was searched: the equilibrium constant, times the rate at which the two products would rejoin if every collision of hard spheres 5 Å across did so, and at most kT/h. A barrier to rejoining, a change of spin or the need to line up makes the real rate lower, perhaps by powers of ten. It's the forward rate alone, in the high-pressure limit, so a small molecule at a reactor's pressure can be far slower, and a surface far faster. The rates aren't checked against measurements, and an error of 10 kJ/mol changes one 8-fold at 300 °C. The methods share their entropies, whose error can be tenfold too, and isn't in the spread.", "200 °C": {"log10_of_the_rate_per_s": {"ωB97M-V": -21.8, "PBE0-D3(BJ)": -19.1, "r²SCAN-D4": -17.2, "ωB97M(2)": -21.8, "CCSD(T)": -21.0}, "spread_across_methods_in_powers_of_ten": 4.6, "in_ωB97M-V": {"set_by": "the products' parting", "ΔH_kJ_per_mol": 378, "log10_of_the_prefactor_of_exp(−ΔH/RT)_per_s": 19.9}}, "300 °C": {"log10_of_the_rate_per_s": {"ωB97M-V": -14.5, "PBE0-D3(BJ)": -12.2, "r²SCAN-D4": -10.7, "ωB97M(2)": -14.5, "CCSD(T)": -13.8}, "spread_across_methods_in_powers_of_ten": 3.8, "in_ωB97M-V": {"set_by": "the products' parting", "ΔH_kJ_per_mol": 378, "log10_of_the_prefactor_of_exp(−ΔH/RT)_per_s": 19.9}}, "400 °C": {"log10_of_the_rate_per_s": {"ωB97M-V": -9.4, "PBE0-D3(BJ)": -7.4, "r²SCAN-D4": -6.2, "ωB97M(2)": -9.3, "CCSD(T)": -8.8}, "spread_across_methods_in_powers_of_ten": 3.2, "in_ωB97M-V": {"set_by": "the products' parting", "ΔH_kJ_per_mol": 377, "log10_of_the_prefactor_of_exp(−ΔH/RT)_per_s": 19.9}}}, "species": [{"species": "SiMe3(nPr)", "name": "trimethyl(propyl)silane", "formula": "C6H16Si", "spin": "singlet", "starts_relaxed": {"by the learned potential": 32, "by DFT, until clearly higher": 3}, "in_PBE0-D3(BJ)": {"bonds_to_the_centre": [{"ligand": "Me", "count": 3, "distances_Å": {"Si–C": 1.876}, "bond_order": 0.89, "relaxed_force_constant_N_per_m": 281, "ligand's_intrinsic_charge_e": -0.3}, {"ligand": "nPr", "count": 1, "distances_Å": {"Si–C": 1.882}, "bond_order": 0.87, "relaxed_force_constant_N_per_m": 276, "ligand's_intrinsic_charge_e": -0.29}], "angles_degrees": {"C–Si–C": [109, 110]}, "centre's_charge_e": {"intrinsic": 1.19, "Bader": 2.84}, "dipole_moment_D": 0.02, "highest_filled_level_eV": -7.8, "orbital_gap_eV": 7.56, "zero_point_energy_kJ_per_mol": 537.0, "entropy_at_298_K_J_per_mol_K": 433, "strongest_harmonic_infrared_bands_[cm⁻¹,km/mol]": [[857, 160], [874, 128], [1271, 89], [3038, 83], [3113, 80]], "atoms_Å": "Si 0.000 0.000 0.000; C 0.303 -0.849 1.646; H 0.363 -1.933 1.520; H 1.239 -0.516 2.100; H -0.504 -0.639 2.352; C 1.425 -0.374 -1.162; H 2.378 -0.037 -0.746; H 1.288 0.120 -2.126; H 1.507 -1.448 -1.346; C -1.598 -0.637 -0.747; H -2.448 -0.434 -0.090; H -1.800 -0.161 -1.709; H -1.554 -1.716 -0.911; C 0.923 4.027 1.048; C 1.090 2.528 0.860; C -0.141 1.859 0.258; H 0.723 4.519 0.093; H 0.082 4.245 1.711; H 1.816 4.484 1.480; H 1.323 2.068 1.826; H 1.960 2.340 0.222; H -1.013 2.050 0.895; H -0.376 2.322 -0.709"}}, {"species": "SiMe3", "name": "trimethylsilicon", "formula": "C3H9Si", "spin": "doublet", "⟨S²⟩_in_ωB97M-V": 0.751, "starts_relaxed": {"by the learned potential": 16, "by DFT, until clearly higher": 1}, "in_PBE0-D3(BJ)": {"bonds_to_the_centre": [{"ligand": "Me", "count": 3, "distances_Å": {"Si–C": 1.879}, "bond_order": 0.93, "relaxed_force_constant_N_per_m": 273, "ligand's_intrinsic_charge_e": -0.28}], "angles_degrees": {"C–Si–C": [110]}, "centre's_charge_e": {"intrinsic": 0.85, "Bader": 2.1}, "centre's_intrinsic_spin_population": 0.89, "dipole_moment_D": 0.73, "highest_filled_level_eV": -5.2, "orbital_gap_eV": 3.71, "zero_point_energy_kJ_per_mol": 287.4, "entropy_at_298_K_J_per_mol_K": 337, "strongest_harmonic_infrared_bands_[cm⁻¹,km/mol]": [[725, 30], [860, 192], [1261, 46], [3029, 30], [3112, 22]], "atoms_Å": "Si 0.000 0.000 0.000; C 0.054 0.152 1.872; H -0.564 -0.611 2.349; H 1.072 0.048 2.250; H -0.323 1.133 2.182; C 1.090 1.308 -0.794; H 0.731 2.309 -0.529; H 1.080 1.225 -1.882; H 2.124 1.222 -0.457; C -1.767 0.159 -0.618; H -2.412 -0.603 -0.177; H -2.173 1.140 -0.350; H -1.819 0.059 -1.704"}}, {"species": "nPr", "name": "propyl radical", "formula": "C3H7", "smiles": "[CH2]CC", "spin": "doublet", "⟨S²⟩_in_ωB97M-V": 0.753}], "run_times": ["search over shapes, conformers and spins, with the learned potential OrbMol-v2, 3 runs (10 to 23 atoms): 18 to 62 s each on 4 vCPUs (AMD EPYC).", "PBE0-D3(BJ) relaxations and vibrations, in the DFT code (23 atoms): 113 s on 8 vCPUs (AMD EPYC).", "single points in four functionals, with PBE0's charges and bond orders, in the DFT code (23 atoms): 91 s on 8 vCPUs (AMD EPYC).", "PBE0-D3(BJ) relaxations and vibrations, in the DFT code, 2 runs (10 to 13 atoms): 15 to 30 s each on 4 vCPUs (AMD EPYC).", "single points in four functionals, with PBE0's charges and bond orders, in the DFT code, 2 runs (10 to 13 atoms): 35 to 47 s each on 4 vCPUs (AMD EPYC).", "CCSD(T) in a triple-zeta basis, and MP2 in a quadruple-zeta one, in the DFT code, 2 runs (13 to 23 atoms): 43 to 426 s each on 16 vCPUs (AMD EPYC).", "CCSD(T) in a triple-zeta basis, and MP2 in a quadruple-zeta one, in the DFT code (10 atoms): 22 s on 8 vCPUs (AMD EPYC).", "PBE0-D3(BJ) single points of the two unrelaxed fragments, in the DFT code (13 atoms): 8 s on 4 vCPUs (AMD EPYC)."]}